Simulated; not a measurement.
{"formula": "ScPdGa4", "space_group": "Cmcm", "property": "electric field gradients and quadrupole couplings", "method": {"name": "r²SCAN", "program": "our DFT code", "known_error": "In our tests on 74 crystals, 83 quadrupole couplings of various elements lay typically 10% from the measured ones, and within 25% four times in five, though small ones can be far off."}, "notes": ["The gradients are for atoms at rest. Vzz is the tensor's principal value of largest size. A coupling is the size of eQVzz/h, for the isotope's tabulated quadrupole moment Q (Stone, IAEA, INDC(NDS)-0833, 2021). A site's number counts its element's sites in the structure's order.", "The gradient at Pd is what is left of large parts that cancel. In our repeats of gradients over 0.3 × 10²¹ V/m² that passed our other checks, our DFT code's and VASP's sizes differed by over a quarter at 3 of 36 sites of Pd and 12 of 55 of Pt."], "caution": "Some of these results are doubtful; see the notes after them.", "structure": {"cell": {"a": 4.115, "b": 14.954, "c": 6.644}, "sites": [["Sc", "4c", 0, 0.3747, 0.25], ["Pd", "4c", 0, 0.723, 0.25], ["Ga", "4a", 0, 0, 0], ["Ga", "4c", 0, 0.5577, 0.25], ["Ga", "8f", 0, 0.1741, 0.0474]], "relaxed_in": "r²SCAN", "starting_structure": "a calculated one from the Alexandria database"}, "values": {"sites": {"Sc": {"Vzz_1e21_V_per_m2": 2.49, "asymmetry": 0.58, "isotope": "45Sc", "quadrupole_coupling_size_MHz": 13.2, "highest_NQR_line_MHz": 2.74}, "Pd": {"Vzz_1e21_V_per_m2": 3.02, "asymmetry": 0.48, "isotope": "105Pd", "quadrupole_coupling_size_MHz": 48.1, "highest_NQR_line_MHz": 13.9}, "Ga1": {"Vzz_1e21_V_per_m2": -6.09, "asymmetry": 0.78, "Vzz_axis": "along b (towards a neighbouring Ga)", "isotope": "69Ga", "quadrupole_coupling_size_MHz": 25.2, "highest_NQR_line_MHz": 13.8}, "Ga2": {"Vzz_1e21_V_per_m2": -10.1, "asymmetry": 0.22, "Vzz_axis": "along b (along its bonds to Pd and Sc)", "isotope": "69Ga", "quadrupole_coupling_size_MHz": 42.0, "highest_NQR_line_MHz": 21.1}, "Ga3": {"Vzz_1e21_V_per_m2": 3.95, "asymmetry": 0.82, "Vzz_axis": "at 43° to its shortest bond (to Pd)", "isotope": "69Ga", "quadrupole_coupling_size_MHz": 16.3, "highest_NQR_line_MHz": 9.04}}}, "ground_state": {"method": "r²SCAN", "program": "our DFT code", "energy_above_hull_meV_per_atom": 40, "magnetic_order": "none"}, "notes_on_the_results": {"notes": ["By Löwdin's projections, Ga1's p orbital along the axis of Vzz holds 0.78 electrons, and the two across it 0.66 each on average; Ga2's p orbital along the axis of Vzz holds 0.84 electrons, and the two across it 0.63 each on average; Ga3's p orbital along the axis of Vzz holds 0.70 electrons, and the two across it 0.80 each on average. These counts move charge from anions to cations, so they compare only between sites with like neighbours, and to about 0.03 electron. In our tests such counts followed large changes of a gradient, but not always those of about 10%.", "At Sc and Pd, a coarser mesh of k-points may change the gradient by up to a quarter, or by 0.04 × 10²¹ V/m² where it is small.", "Where the asymmetry is near 1, Vzz's sign and axis say little.", "The remaining notes are on the crystal's structure and ground state.", "The crystal's relaxation began in space group P2_1/m with 12 atoms in the primitive cell, and ended within 0.03 Å of the higher symmetry of space group Cmcm."]}, "run_times": {"this_property": ["Our DFT code, r²SCAN single point with electric field gradients, 2 runs (12 atoms): 17 s (450 k-points) and 30 s (910 k-points) on 16 vCPUs (AMD EPYC).", "Our DFT code, r²SCAN single point (12 atoms, 450 k-points): 21 s on 16 vCPUs (AMD EPYC).", "Together these used 18 vCPU-minutes."]}}